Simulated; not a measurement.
{"formula": "BaCaBiI", "space_group": "R-3m", "property": "spin–orbit splittings at the band edges", "method": {"name": "r²SCAN with spin–orbit coupling", "program": "dft", "known_error": "In our tests on 11 semiconductors with no atom heavier than tellurium, r²SCAN's split-off energies were typically 5% under the measured ones (in Carrier and Wei, arXiv:cond-mat/0403409), while its gaps are usually too narrow, and its spin splittings have had only one test against measurement (Sakano et al., arXiv:1205.3005)."}, "notes": ["The bands, and so the gap, were made self-consistent with spin–orbit coupling, with no atom moved.", "The crystal has an inversion, which with time reversal keeps every level twofold, so no band's spins are split.", "Coordinates of k are in the reciprocal axes of the conventional cell.", "The remaining notes are on the crystal's structure and ground state.", "Without spin–orbit coupling, the gap in r²SCAN+rVV10 of a compound of Pb, Bi or Po can be far wider than the real one, as it is in PbTe and Bi₂Te₃.", "With spin–orbit coupling a gap in r²SCAN+rVV10 is usually too narrow, so it needn't be nearer the real one than the gap without."], "values": {"r²SCAN_gap_without_the_coupling_eV": 2.06, "r²SCAN_gap_with_the_coupling_eV": 1.64, "valence_top_at": "zone-boundary point k = (0, 0, 1.5)", "conduction_bottom_at": "zone-boundary point k = (0, 0.5, 1)", "valence_spin_splitting_meV": 0, "valence_spin_splitting_coefficient_α_eV_Å": 0, "conduction_spin_splitting_meV": 0, "conduction_spin_splitting_coefficient_α_eV_Å": 0}, "structure": {"cell": {"a": 5.317, "c": 42.012}, "sites": [["Ba", "6c", 0, 0, 0.0998], ["Ca", "6c", 0, 0, 0.3057], ["Bi", "6c", 0, 0, 0.3833], ["I", "6c", 0, 0, 0.1975]], "relaxed_in": "r²SCAN+rVV10", "starting_structure": "a calculated one from the Alexandria database"}, "ground_state": {"method": "r²SCAN+rVV10", "program": "dft", "energy_above_hull_meV_per_atom": 34, "magnetic_order": "none"}, "notes_on_the_results": {"notes": ["Without the coupling, neither edge is a threefold level that lies clear of the other bands, so no split-off energy is given."]}, "run_times": {"this_property": ["r²SCAN single point, 2 runs (8 atoms): 8 s (49 k-points) and 8 s (121 k-points) on 4 vCPUs.", "r²SCAN single point with band energies, 3 runs (8 atoms, 49 k-points): from 5 s (bands at 12 k-points) to 15 s (bands at 56 k-points) on 4 vCPUs (AMD EPYC), summing to 30 s.", "r²SCAN+SOC single point with band energies (8 atoms, 49 k-points, with a search for the band edges over many further k-points): 24 s on 16 vCPUs (Intel Xeon).", "Together these used 9.5 vCPU-minutes."]}}